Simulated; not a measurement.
{"formula": "Ca3In2Si3O12", "space_group": "Ia-3d", "property": "point defect", "of": {"defect": "Si on In's site"}, "method": {"name": "HSE06 supercell at one k-point, with the atoms held where r²SCAN left them after a search in PBEsol, and corrected for its size", "program": "VASP 6.6.1, with our DFT code for the band gap and the permittivities, and pydefect 0.10.1 for the correction"}, "notes": ["Charges from +1 to −1 were calculated, in a supercell of 80 atoms whose images lie 10.7 Å apart. There, at one mean-value k-point, away from Γ, VASP relaxed ten defect structures with PBEsol, and then, with r²SCAN, the best at each charge that the defect held. A relaxation stops, often at its first step in the second functional, once it is predicted to gain under 4 meV more in the first or 8 meV in the second, and that gain is counted. One that runs out of steps may have up to 50 meV left. The size correction (after Kumagai and Oba) uses a static permittivity of 9.6.", "Only the nearest neighbours are listed, so longer bonds may be left out.", "The remaining notes are on the crystal's structure and ground state.", "The gap in r²SCAN is typically 20 to 30% too narrow, by our tests."], "caution": "Some of these results are doubtful; see the notes after them.", "values": {"host_band_gap_eV": 5.66, "stable_charges": [1, 0], "further_charges_may_be_stable": true, "transition_levels": [{"charges": "+1/0", "above_valence_band_eV": null, "below_conduction_band_eV": null}]}, "structure": {"cell": {"a": 12.331}, "sites": [["Ca", "24c", 0.125, 0, 0.25], ["In", "16a", 0, 0, 0], ["Si", "24d", 0.375, 0, 0.25], ["O", "96h", 0.0404, 0.0528, 0.6611]], "relaxed_in": "r²SCAN", "starting_structure": "a calculated one from the Materials Project"}, "ground_state": {"method": "r²SCAN", "program": "our DFT code", "energy_above_hull_meV_per_atom": 0, "magnetic_order": "none"}, "notes_on_the_results": {"notes": ["VASP then ran HSE06 on two of the defect's structures and on the perfect cell, with the atoms held. Those are the states that were stable in r²SCAN or might become so, and the hybrid hasn't tested any other charge. The valence-band top is the perfect cell's highest level, moved by r²SCAN's step from its k-point to the true top, and the gap of 5.7 eV is HSE06's by our DFT code.", "As the Fermi level rises through the gap, the defect's charge goes from +1 to 0. (+1/0) isn't settled: at a charge of 0, the study in r²SCAN, with self-interaction taken out, traps its electron, and the hybrid binds it less than that study does, and by under 0.6 eV if at all, on a structure from that study. It isn't known whether the defect can turn negative.", "Counting from the valence-band top, the study from r²SCAN's energies, in the same gap, has (+1/0) at 5.34 eV. That study's energy at a charge of 0 isn't plain r²SCAN's, whose self-interaction tends to spread a carrier. The trapped electron's energy is taken from its orbital, as calculated in the same structure without that carrier. Not all of that study's levels are settled.", "At a charge of +1, it has 6 O at 1.85 Å, where In had 6 O at 2.15 Å.", "With self-interaction taken out, the study in r²SCAN traps an electron 0.32 eV from the conduction-band bottom, at a charge of 0. Methods can differ by half an eV or more on such a carrier, even on one structure.", "These further numbers aren't settled. A state at a charge of 0 isn't counted, since a carrier is bound less than in r²SCAN with its self-interaction taken out. If it is counted, then by HSE06's own states, at +1 and 0, (+1/0) lies 0.31 eV inside the conduction band.", "No starting structure put a second electron into the first one's distortion, so a state with two may lie lower than any here, which would deepen its level or add one.", "HSE06 often makes so wide a gap too narrow, by a few tenths of an eV or, in the widest, by over 2 eV, so levels may lie further from one edge or both than is given, and one just inside the true gap may be missed."], "on_the_method": {"known_error": "This sort of defect wasn't checked systematically, but donors' levels deeper than 0.1 eV were 0.3 eV from measured ones on average, and anion vacancies' 0.5 eV."}}, "run_times": {"this_property": ["Our DFT code, r²SCAN single point (80 atoms, 3×3×3 k-mesh): 11 s on 16 vCPUs (AMD EPYC).", "Our DFT code, HSE06 single point (80 atoms, 2×2×2 k-mesh): 2.9 min on 32 vCPUs (AMD EPYC).", "Our DFT code, r²SCAN single point with band energies (80 atoms, 3×3×3 k-mesh, bands at 4 k-points): 12 s on 16 vCPUs (AMD EPYC).", "Our DFT code, r²SCAN DFPT Γ-point phonons, permittivity and Born charges with their ground state (80 atoms, 3×3×3 k-mesh, further k-points of its own for the field's response): 5.4 min on 16 vCPUs (AMD EPYC).", "pydefect, finite-size charge corrections, 17 runs: 2 s each on 4 vCPUs (AMD EPYC), summing to 34 s.", "Its runs, timed or not, include those on the perfect crystal, and the semilocal search for the defect's structures."]}}